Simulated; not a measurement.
{"formula": "Zr3PdCu2Al3", "space_group": "P-62m", "property": "Bader charges", "method": {"name": "r²SCAN, with Bader's analysis of the density", "program": "our DFT code", "known_error": "In our tests on over 100 crystals, our DFT code's and VASP's mean charges of an element differed by 0.01 e in the median, and by about 0.3 e at most, in perchlorates, where our DFT code's match a calculation with all the electrons."}, "notes": ["A Bader charge is not an oxidation state: in a salt it's usually smaller, and in an alloy it also counts how the atoms share the space.", "Our own script averages the atoms' charges, and gives any maximum of the density on a bond between two like atoms of a non-metal or metalloid to those atoms.", "Electrons between the atoms, as in an electride, count as an atom's unless the density has a maximum there."], "values": {"mean_charges_e": {"Zr": 1.48, "Pd": -3.13, "Cu": -2.18, "Al": 1.02}, "mean_basin_volumes_Å3": {"Zr": 15.2, "Pd": 28.6, "Cu": 22.5, "Al": 11.0}}, "structure": {"cell": {"a": 6.586, "c": 4.049}, "sites": [["Zr", "3f", 0.422, 0, 0], ["Pd", "1a", 0, 0, 0], ["Cu", "2d", "1/3", "2/3", 0.5], ["Al", "3g", 0.7505, 0, 0.5]], "relaxed_in": "r²SCAN", "starting_structure": "a calculated one from the Open Quantum Materials Database"}, "ground_state": {"method": "r²SCAN", "program": "our DFT code", "energy_above_hull_meV_per_atom": 0, "magnetic_order": "none"}, "run_times": {"this_property": ["Our DFT code, r²SCAN single point with Bader charges (9 atoms, 768 k-points): 36 s on 4 vCPUs (AMD EPYC)."]}}